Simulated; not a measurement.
{"formula": "Sc2Mg2Ni3", "space_group": "R-3m", "property": "Bader charges", "method": {"name": "r²SCAN, with Bader's analysis of the density", "program": "our DFT code", "known_error": "In our tests on over 100 crystals, our DFT code's and VASP's mean charges of an element differed by 0.01 e in the median, and by about 0.3 e at most, in perchlorates, where our DFT code's match a calculation with all the electrons."}, "notes": ["Sites are numbered by element in the order of the structure's list, and are given only where an element's atoms differ by 0.05 e or more.", "A Bader charge is not an oxidation state: in a salt it's usually smaller, and in an alloy it also counts how the atoms share the space.", "Our own script averages the atoms' charges, and gives any maximum of the density on a bond between two like atoms of a non-metal or metalloid to those atoms.", "Electrons between the atoms, as in an electride, count as an atom's unless the density has a maximum there."], "values": {"mean_charges_e": {"Sc": 1.44, "Mg": 1.42, "Ni": -1.91}, "charges_of_unlike_sites_e": {"Ni1": -1.34, "Ni2": -2.2}, "mean_basin_volumes_Å3": {"Sc": 11.4, "Mg": 7.4, "Ni": 25.9}}, "structure": {"cell": {"a": 4.414, "c": 20.509}, "sites": [["Sc", "6c", 0, 0, 0.3834], ["Mg", "6c", 0, 0, 0.1309], ["Ni", "3a", 0, 0, 0], ["Ni", "6c", 0, 0, 0.2596]], "relaxed_in": "r²SCAN", "starting_structure": "a calculated one from the Alexandria database"}, "ground_state": {"method": "r²SCAN", "program": "our DFT code", "energy_above_hull_meV_per_atom": 63, "magnetic_order": "none"}, "run_times": {"this_property": ["Our DFT code, r²SCAN single point with Bader charges (7 atoms, 864 k-points): 19 s on 4 vCPUs (AMD EPYC)."]}}